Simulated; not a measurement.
{"formula": "Ce2Rh3Sn5", "space_group": "Cmc2_1", "property": "orbital make-up of the electronic states", "method": {"name": "r²SCAN, with Löwdin's projections of the states", "program": "our DFT code", "known_error": "In our tests on 61 crystals, our DFT code and VASP agreed within 0.05 eV on a centre and 1 point on a share nine times in ten, but another choice of orbitals often changes a share by 10 to 60% of itself, and typically moves a centre by 0.1 eV, or by 0.3 for an early metal's d and 0.7 for a metal's p."}, "notes": ["Our DFT code projects the states on free atoms' orbitals, made orthogonal by Löwdin's method, and our own script averages over energy, so counts and shares are approximate.", "A shell's centre is the mean energy of the middle 80% of its filled states, over all its element's atoms, and its marks are the means around their 10% and 90% points. Its count includes its share of the bonds, so a formally empty shell has one too.", "Energies are from the Fermi level, and states are counted down to −12 eV, or −17 for Ce 5d, Sn 5s and Sn 5p. A shell may have gaps between its marks, so its centre is a mean and needn't be a level. Weight in a distant band can pull a mark far out, and the centre too.", "Densities of states are of both spins, and are converged to about 5%, except beside narrow peaks and in dips. Those at the Fermi level are averaged over about 0.1 eV, so beside a steep edge they take in its tail.", "The rest of the states lies in shells that aren't named, such as most elements' outer s, or in no orbital, as between the atoms. Most metals' empty p shells aren't projected on, so their neighbours' counts and shares take in part of that weight.", "The d shell of Ce is wide enough to take in part of the neighbours' states, so its weight in the filled states and at the Fermi level can be too high.", "These states are calculated without spin–orbit coupling, which would split Ce 4f and Sn 5p.", "The remaining notes are on the crystal's structure and ground state.", "r²SCAN leaves the 4f electron of trivalent Ce at the Fermi level, which can make an insulator a metal. A partly filled 4f shell has several states in r²SCAN, and a calculation can end in one that is up to 0.1 eV per atom above the lowest.", "r²SCAN can give a metal moments that are too large, or that the real one lacks, and can choose the wrong order."], "caution": "The crystal's structure or ground state is in some doubt; see the notes after the results.", "values": {"filled_shells": {"Ce 5d": {"electrons_per_atom": 2.3, "centre_eV": -2.6, "lower_mark_eV": -7.2, "upper_mark_eV": -0.4}, "Ce 4f": {"electrons_per_atom": 1.1, "centre_eV": -0.4, "lower_mark_eV": -2.0, "upper_mark_eV": 0.0}, "Rh 4d": {"electrons_per_atom": 8.4, "centre_eV": -2.44, "lower_mark_eV": -4.1, "upper_mark_eV": -1.1}, "Sn 5s": {"electrons_per_atom": 1.3, "centre_eV": -7.54, "lower_mark_eV": -9.4, "upper_mark_eV": -3.1}, "Sn 5p": {"electrons_per_atom": 2.5, "centre_eV": -2.95, "lower_mark_eV": -6.3, "upper_mark_eV": -0.6}}, "states_at_the_fermi_level_per_eV_per_atom": 0.88, "mean_states_per_eV_per_atom_in_ranges_from_the_fermi_level": {"−1.5 to 0 eV": 0.79, "−0.3 to 0 eV": 0.91, "0 to 0.3 eV": 0.52, "0 to 1.5 eV": 1.41}, "shares_at_the_fermi_level_percent": {"Ce 4f": 52, "Sn 5p": 19, "Rh 4d": 12, "Ce 5d": 11, "Sn 5s": 3, "the rest": 4}, "states_at_the_fermi_level_per_eV_per_atom_of_its_element": {"Ce 5d": 0.48, "Ce 4f": 2.28, "Rh 4d": 0.34, "Sn 5s": 0.048, "Sn 5p": 0.33}}, "structure": {"cell": {"a": 4.52, "b": 26.547, "c": 7.255}, "sites": [["Ce", "4a", 0, 0.0257, 0], ["Ce", "4a", 0, 0.329, 0.0324], ["Rh", "4a", 0, 0.105, 0.7554], ["Rh", "4a", 0, 0.277, 0.5397], ["Rh", "4a", 0, 0.4487, 0.7802], ["Sn", "4a", 0, 0.0957, 0.3786], ["Sn", "4a", 0, 0.2058, 0.8295], ["Sn", "4a", 0, 0.2105, 0.2491], ["Sn", "4a", 0, 0.3781, 0.5008], ["Sn", "4a", 0, 0.4521, 0.1627]], "relaxed_in": "r²SCAN", "starting_structure": "a calculated one from the Open Quantum Materials Database"}, "ground_state": {"method": "r²SCAN", "program": "our DFT code", "energy_above_hull_meV_per_atom": 0, "magnetic_order": "antiferromagnetic", "kind_of_order_is_decided_in_this_method": false}, "notes_on_the_results": {"notes": ["Within 1.5 eV of the Fermi level the density of states, per eV and atom and averaged over about 0.1 eV, is highest (4.22) at +1.45 eV. Within 1.5 eV of the Fermi level it is lowest (0.40) at +0.30 eV.", "The remaining notes are on the crystal's structure and ground state.", "Learned potentials relaxed some other structures of this formula and put them higher, and DFT didn't calculate them, so one may still be lower.", "The magnetic order is undecided, since the lowest states are too close to rank with confidence."]}, "run_times": {"this_property": ["Our DFT code, r²SCAN single point with density of states, with its SCF unconverged (40 atoms, 75 k-points, 405-point k-mesh for the density of states, spin-polarised): 60 min on 16 vCPUs (AMD EPYC).", "Our DFT code, r²SCAN single point with density of states, with its SCF unconverged (40 atoms, 196 k-points, 405-point k-mesh for the density of states, spin-polarised): 92 min on 32 vCPUs (AMD EPYC).", "Our DFT code, r²SCAN single point with density of states, 2 runs (40 atoms, 405-point k-mesh for the density of states, spin-polarised): 2.0 h (75 k-points) and 2.1 h (196 k-points) on 32 vCPUs.", "Our DFT code, r²SCAN single point with density of states, out of memory (40 atoms, 196 k-points, 405-point k-mesh for the density of states, spin-polarised): 6 s on 32 vCPUs (AMD EPYC).", "Together these used 195 vCPU-hours."]}}